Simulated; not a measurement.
{"formula": "CaLaAl", "space_group": "C2/m", "property": "Bader charges", "method": {"name": "r²SCAN, with Bader's analysis of the density", "program": "our DFT code", "known_error": "In our tests on over 100 crystals, our DFT code's and VASP's mean charges of an element differed by 0.01 e in the median, and by about 0.3 e at most, in perchlorates, where our DFT code's match a calculation with all the electrons."}, "notes": ["A Bader charge is not an oxidation state: in a salt it's usually smaller, and in an alloy it also counts how the atoms share the space.", "Our own script averages the atoms' charges, and gives any maximum of the density on a bond between two like atoms of a non-metal or metalloid to those atoms."], "caution": "Some of these results are doubtful; see the notes after them.", "structure": {"cell": {"a": 11.355, "b": 5.308, "c": 6.89, "beta": 116.74}, "sites": [["Ca", "4i", 0.1912, 0, 0.1264], ["La", "4i", 0.4432, 0, 0.6863], ["Al", "4i", 0.1317, 0, 0.6128]], "relaxed_in": "r²SCAN", "starting_structure": "a calculated one from the Alexandria database"}, "values": {"mean_charges_e": null}, "ground_state": {"method": "r²SCAN", "program": "our DFT code", "energy_above_hull_meV_per_atom": 69, "magnetic_order": "antiferromagnetic"}, "notes_on_the_results": {"notes": ["A run for this analysis departs from the ground state's: a moment differs by 0.34 μB. So one of the two isn't converged, or they are in different states. For that reason its figures, which follow, don't count as the crystal's values.", "Bader charges, in e, as each element's mean: Ca +1.16, La +0.52 and Al −1.68.", "The atoms' regions have mean volumes, in Å³, of: Ca 18.3, La 34.7 and Al 39.7.", "The remaining notes are on the crystal's structure and ground state.", "The crystal lies 69 meV per atom above another structure of this formula, one from OQMD in space group P6_3/mmc.", "DFT often gives a metal weak moments that the real one lacks, so this one's may not be real."]}, "run_times": {"this_property": ["Our DFT code, r²SCAN single point with Bader charges (12 atoms, 288 k-points, spin-polarised): 14 min on 16 vCPUs (Intel Xeon)."]}}